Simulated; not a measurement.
{"formula": "Pb5(PO4)3I", "space_group": "P6_3/m", "property": "electric field gradients and quadrupole couplings", "method": {"name": "r²SCAN", "program": "dft", "known_error": "In our tests on 74 crystals, 83 quadrupole couplings of various elements lay typically 10% from the measured ones, and within 25% four times in five, though small ones can be far off."}, "notes": ["The gradients are for atoms at rest. Vzz is the tensor's principal value of largest size. A coupling is the size of eQVzz/h, for the isotope's tabulated quadrupole moment Q (Stone, IAEA, INDC(NDS)-0833, 2021). A site's number counts its element's sites in the structure's order.", "Spin–orbit coupling is left out, which can move the gradients at and beside Pb and I. In our tests it moved some heavy elements' by next to nothing, and Bi's in Bi₂Se₃ by over half.", "We haven't compared a gradient at Pb1 and Pb2 with measurement, so the known error doesn't cover it.", "The remaining notes are on the crystal's structure and ground state.", "The gap in r²SCAN is typically 20 to 30% too narrow, by our tests.", "With spin–orbit coupling a gap in r²SCAN is usually too narrow, so it needn't be nearer the real one than the gap without."], "caution": "The crystal's structure or ground state is in some doubt; see the notes after the results.", "values": {"sites": {"Pb1": {"Vzz_1e21_V_per_m2": -6.23, "asymmetry": 0.0}, "Pb2": {"Vzz_1e21_V_per_m2": -19.2, "asymmetry": 0.52}, "P": {"Vzz_1e21_V_per_m2": 2.3, "asymmetry": 0.64}, "O1": {"Vzz_1e21_V_per_m2": 8.45, "asymmetry": 0.07, "isotope": "17O", "quadrupole_coupling_size_MHz": 5.23, "highest_NQR_line_MHz": 1.57}, "O2": {"Vzz_1e21_V_per_m2": 7.22, "asymmetry": 0.32, "isotope": "17O", "quadrupole_coupling_size_MHz": 4.47, "highest_NQR_line_MHz": 1.31}, "O3": {"Vzz_1e21_V_per_m2": 7.59, "asymmetry": 0.31, "isotope": "17O", "quadrupole_coupling_size_MHz": 4.7, "highest_NQR_line_MHz": 1.38}, "I": {"Vzz_1e21_V_per_m2": -3.77, "asymmetry": 0.0, "Vzz_axis": "along c (towards a neighbouring I)", "isotope": "127I", "quadrupole_coupling_size_MHz": 62.6, "highest_NQR_line_MHz": 18.8}}}, "structure": {"cell": {"a": 10.301, "c": 7.357}, "sites": [["Pb", "4f", "1/3", "2/3", 0.0069], ["Pb", "6h", 0.2766, 0.0157, 0.25], ["P", "6h", 0.4186, 0.3746, 0.25], ["O", "6h", 0.1236, 0.6345, 0.25], ["O", "6h", 0.5411, 0.1367, 0.25], ["O", "12i", 0.0967, 0.3692, 0.5801], ["I", "2b", 0, 0, 0]], "relaxed_in": "r²SCAN", "starting_structure": "a calculated one from the Materials Project"}, "ground_state": {"method": "r²SCAN", "program": "dft", "energy_above_hull_meV_per_atom": 19, "magnetic_order": "none"}, "notes_on_the_results": {"notes": ["By Löwdin's projections, I's p orbital along the axis of Vzz holds 1.77 electrons, and the two across it 1.74 each on average. These counts move charge from anions to cations, so they compare only between sites with like neighbours, and to about 0.03 electron. In our tests an imbalance of under 0.2 electron followed the gradient poorly.", "The remaining notes are on the crystal's structure and ground state.", "The ground state's band edges weren't searched for again with spin–orbit coupling, so its gap with that may be too wide."]}, "run_times": {"this_property": ["r²SCAN single point with electric field gradients (42 atoms, 80 k-points): 13 s on 16 vCPUs (AMD EPYC).", "r²SCAN single point (42 atoms, 80 k-points): 25 s on 16 vCPUs (AMD EPYC).", "Together these used 10 vCPU-minutes."]}}